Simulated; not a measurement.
{"formula": "GdLuO3", "space_group": "Pnma", "property": "surface energy and band edges", "of": {"face": "(1 1 0)", "termination": "Gd (out of GdO), with O at 0.34 Å, O (out of GdO) at 0.60 Å, O at 0.91 Å, 2 Lu at 1.47 Å, O at 2.03 Å, GdO at 2.37 Å, O at 2.60 Å, O at 2.75 Å, GdO at 2.97 Å and O at 3.31 Å beneath it as cut"}, "method": {"name": "r²SCAN on a slab, with HSE06 for the band edges that are marked so", "program": "dft", "known_error": "Magnets with a gap are untested, and on ten faces of other crystals ionisation energies were on average 0.8 eV too low in r²SCAN and 0.4 eV off in HSE06, and up to 1.7 and 1.1 too low."}, "notes": ["The slab was started in the crystal's magnetic order, and no other was tried at the face.", "The band edges are the crystal's own, and leave out the face's states in the gap.", "The moments are sizes, for each element's outermost atoms, however deep those lie. Each is within a sphere whose radius is about 0.4 of its atom's shortest bond, so a change in that bond at the face changes the value by that alone.", "The cut isn't flat, but goes round some atoms.", "The cut breaks 17.5 Gd–O (2.39 to 3.03 Å) and 10.5 Lu–O (2.18 to 2.25 Å) bonds per nm², for the two new faces together.", "The slab's atoms weren't shaken in DFT, so any distortion that orders the orbitals at the face may have been missed. In our tests with a U on six faces whose ions have a choice of orbitals, shaking lowered two surface energies, by 12 and 23%.", "The slab is bare and stoichiometric. A learned potential (PET-OMat, with Tb for Gd) chose its cut and starting positions, from which r²SCAN relaxed it, with its middle held. A reconstruction may have been missed.", "The remaining notes are on the crystal's structure and ground state.", "The gap in r²SCAN is typically 20 to 30% too narrow, by our tests.", "r²SCAN can choose the wrong magnetic order, or give one to a crystal that really has none."], "caution": "Some of these results are doubtful; see the notes after them.", "values": {"surface_energy_J_per_m2": 1.53, "ionisation_energy_eV": 4.25, "electron_affinity_eV": -0.07, "ionisation_energy_hse06_eV": 5.06, "electron_affinity_hse06_eV": -1.03, "gap_at_face_eV": 2.87, "empty_surface_states_below_conduction_bottom_eV": 1.44, "tensile_surface_stress_averaged_over_directions_N_per_m": -0.3, "outer_atoms_move_out_from_slab_middle_A": {"Gd": -0.36}, "moment_within_spheres_of_topmost_atoms_μB": {"Gd": 6.76}, "their_moment_within_spheres_in_the_crystal_μB": {"Gd": 6.85}}, "structure": {"cell": {"a": 5.905, "b": 8.263, "c": 5.632}, "sites": [["Gd", "4c", 0.0563, 0.25, 0.4805], ["Lu", "4a", 0, 0, 0], ["O", "4c", 0.4319, 0.25, 0.6406], ["O", "8d", 0.191, 0.5742, 0.6874]], "relaxed_in": "r²SCAN", "starting_structure": "a calculated one from the Materials Project", "slab": {"atoms": 100, "thickness_A": 24.0, "surface_cell": {"a": 5.63, "b": 10.16, "gamma": 90.0}}}, "ground_state": {"method": "r²SCAN", "program": "dft", "energy_above_hull_meV_per_atom": 46, "magnetic_order": "antiferromagnetic"}, "notes_on_the_results": {"notes": ["Relaxing forms new Gd–O bonds of 2.32 Å in place of severed ones.", "The lowest of the face's empty states lies only 1.38 eV under the vacuum level, and so may reach well outside the face.", "The surface stress isn't converged with thickness: a thinner slab gives -0.5 N/m.", "The remaining notes are on the crystal's structure and ground state.", "Another structure of this formula, one built by analogy with a form of GdErO₃, in space group C2, lies 35 meV per atom below the crystal."]}, "run_times": {"this_property": ["The learned potential PET-OMat, first guess at the structure, which DFT may not use (20 atoms): 11 s on 4 vCPUs (AMD EPYC).", "The learned potential PET-OMat, screening and relaxations of candidate slabs, 6 runs: from 81 s (at most 96 atoms, 1 face) to 8.3 min (at most 96 atoms, 12 faces) on 16 vCPUs (AMD EPYC), summing to 24 min.", "r²SCAN relaxation in a fixed cell (40 atoms, 6 k-points, spin-polarised, cell with vacuum, 5 steps): 42 s on 16 vCPUs (AMD EPYC).", "r²SCAN relaxation in a fixed cell (80 atoms, 4 k-points, spin-polarised, cell with vacuum, 8 steps): 8 s on one H100 GPU.", "r²SCAN single point, 2 runs (spin-polarised): 44 s (20 atoms, 60 k-points) and 3.6 min (40 atoms, 12 k-points, cell with vacuum) on 4 vCPUs (Intel Xeon).", "r²SCAN single point (80 atoms, 4 k-points, spin-polarised, cell with vacuum): 5 s on one H100 GPU.", "r²SCAN single point (40 atoms, 20 k-points, spin-polarised): 21 s on 16 vCPUs (AMD EPYC).", "r²SCAN relaxation in a fixed cell, 4 runs (spin-polarised, cell with vacuum): from 80 s (60 atoms, 6 k-points, 8 steps) to 4.8 min (120 atoms, 4 k-points, 9 steps) on 16 vCPUs (AMD EPYC), summing to 11 min.", "r²SCAN single point, 9 runs (spin-polarised): from 41 s (60 atoms, 6 k-points, cell with vacuum) to 25 min (60 atoms, 100 k-points, cell with vacuum) on 16 vCPUs (AMD EPYC), summing to 39 min.", "r²SCAN single point, 3 runs (spin-polarised): from 47 s (20 atoms, 40 k-points) to 2.0 min (40 atoms, 6 k-points, cell with vacuum) on 4 vCPUs, summing to 3.8 min.", "r²SCAN single point with band energies, 3 runs (spin-polarised, cell with vacuum): from 2.8 min (60 atoms, 12 k-points, bands at 22 k-points) to 7.4 min (100 atoms, 8 k-points, bands at 18 k-points) on 16 vCPUs (AMD EPYC), summing to 15 min.", "r²SCAN single point with band energies, 2 runs (20 atoms, bands at 1 k-point, spin-polarised): 21 s (24 k-points) and 28 s (36 k-points) on 4 vCPUs (AMD EPYC).", "HSE06 single point with band energies (20 atoms, 24 k-points, bands at 1 k-point, spin-polarised): 61 s on 16 vCPUs (AMD EPYC).", "HSE06 single point, 3 runs (spin-polarised, cell with vacuum): from 2.1 min (40 atoms, 6 k-points) to 9.8 min (80 atoms, 4 k-points) on 16 vCPUs (AMD EPYC), summing to 18 min.", "Together these used 30 vCPU-hours and 13 s of an H100.", "These runs were for 4 cuts of its faces together."]}}